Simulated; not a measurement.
{"formula": "BiCdFeO4", "space_group": "Cmcm", "property": "magnetic ground state among collinear orders", "method": {"name": "r²SCAN+U (U = 2.5 eV on Fe)", "program": "dft", "known_error": "On oxides and halides with a U in our tests, it told rightly whether a magnet has a net moment or is an antiferromagnet in 158 of 184, missed measured ordered moments by 0.3 μB on average, and gave an order to 10 of 11 that really have none. Its competing phases and elements may have used any of our builds. Put on one zero, their energies agreed within 0.13 meV per atom in nine of ten, but about one magnetic run in fifty ended in another state."}, "notes": ["The moments are spins alone, and a site's is that within a sphere whose radius is about 0.4 of its atom's shortest bond.", "A label such as O1 counts that element's sites, in the structure's order.", "The values with spin–orbit coupling rest on a further run, with no atom moved and the spins started along c. All the others leave it out.", "In our tests on oxides, the gap in r²SCAN with a U missed measured ones by 0.5 eV on average, and was about as often too wide as too narrow.", "With spin–orbit coupling a gap in r²SCAN+U is usually too narrow, so it needn't be nearer the real one than the gap without."], "caution": "Some of these results are doubtful; see the notes after them.", "structure": {"cell": {"a": 6.16, "b": 9.585, "c": 7.005}, "sites": [["Bi", "4a", 0, 0, 0], ["Cd", "4c", 0, 0.3309, 0.25], ["Fe", "4c", 0, 0.6497, 0.25], ["O", "8f", 0, 0.2417, 0.5304], ["O", "8g", 0.2366, 0.5178, 0.25]], "relaxed_in": "r²SCAN+U (U = 2.5 eV on Fe)", "starting_structure": "a calculated one from the Alexandria database"}, "values": {"magnetic_order": "antiferromagnetic", "kind_of_order_is_decided_in_this_method": true, "net_moment_μB_per_formula_unit": 0.0, "site_moments_μB": {"Fe": [3.72, -3.72], "O1": [0.16, -0.16], "O2": [0.11, -0.11]}, "with_spin_orbit": {"sizes_of_spin_moments_μB": {"Fe": 3.71, "O": 0.14}}, "without_it_on_the_same_k_points": {"sizes_of_spin_moments_μB": {"Fe": 3.72, "O": 0.14}}, "list_of_orders": [{"order": "the ground state's order (spins opposed in all of the Fe–Fe pairs at 4.53 Å, all at 5.05 Å and none at 5.70 Å)", "energy_meV_per_magnetic_atom": -20}, {"order": "spins opposed in all of the Fe–Fe pairs at 4.53 Å, none at 5.05 Å and all at 5.70 Å", "energy_meV_per_magnetic_atom": -16.3}, {"order": "spins opposed in none of the Fe–Fe pairs at 4.53 Å, half at 5.05 Å and half at 5.70 Å", "energy_meV_per_magnetic_atom": -13.8}, {"order": "spins opposed in half of the Fe–Fe pairs at 4.53 Å, half at 5.05 Å and half at 5.70 Å", "energy_meV_per_magnetic_atom": -13.7}, {"order": "parallel spins", "energy_meV_per_magnetic_atom": 0}]}, "ground_state": {"method": "r²SCAN+U", "program": "dft", "energy_above_hull_meV_per_atom": 107}, "notes_on_the_results": {"notes": ["By their coarse meshes of k-points, the list's energies can be several meV off.", "Spins are opposed in all of the Fe–Fe pairs at 4.53 Å and in all at 5.05 Å. The spins form alternating (001) layers, 3.5 Å apart.", "This is the lowest state found from ten collinear starts. The list's distances and energies, per Fe, are from rougher runs with fewer k-points, on the structure relaxed from parallel spins. With the full k-points, and relaxed only where that promised a gain, this state lies 20 meV per Fe below parallel spins. Relaxing this order promised next to no gain, so its structure is the one to which the parallel start relaxed. The list leaves out further states, from −13.7 up."]}}